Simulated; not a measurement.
{"formula": "ScIn2F5", "space_group": "C2/c", "property": "band gap under pressure", "method": {"name": "r²SCAN, from cells of slightly less and more volume with the shape and atoms relaxed, at 0 K", "program": "dft", "known_error": "In our tests of r²SCAN on nine mostly stiff crystals without moments, the gap's dE/d ln V was on average 1.0 eV from the measured one and its dE/dP 7 meV per GPa, though a soft crystal's error per GPa can be many times that."}, "notes": ["The remaining notes are on the crystal's structure and ground state.", "The gap of a halide in r²SCAN is typically 25 to 35% too narrow, by our tests."], "caution": "Some of these results are doubtful; see the notes after them.", "structure": {"cell": {"a": 14.3, "b": 5.981, "c": 8.263, "beta": 124.32}, "sites": [["Sc", "4a", 0, 0, 0], ["In", "8f", 0.1914, 0.4986, 0.3573], ["F", "4e", 0, 0.0135, 0.25], ["F", "8f", 0.0907, 0.2813, 0.0781], ["F", "8f", 0.1464, 0.1755, 0.6461]], "relaxed_in": "r²SCAN", "starting_structure": "a calculated one from the Alexandria database"}, "values": {"gap_slope_with_pressure_meV_per_GPa": -309, "gap_slope_with_log_volume_eV": 6.54, "least_direct_gap_slope_with_log_volume_eV": 4.4, "hydrostatic_bulk_modulus_GPa": 21.2}, "ground_state": {"method": "r²SCAN", "program": "dft", "energy_above_hull_meV_per_atom": 55, "band_gap_eV": 2.3, "magnetic_order": "none"}, "notes_on_the_results": {"notes": ["With 2% less and more volume (steps of 0.02 in ln V), and the shape and atoms relaxed, the pressure changes by +0.45 and −0.40 GPa, which is a bulk modulus of 21.2 GPa. Each 1% of volume changes a by 0.26%, b by 0.54% and c by 0.05%, and the angles too.", "The r²SCAN gap changes by −130 meV when squeezed and by +132 meV when stretched, so dE/d ln V is 6.54 eV and dE/dP is −309.3 meV per GPa.", "The least direct gap changes by −87 meV when squeezed and by +89 meV when stretched, so its dE/d ln V is 4.40 eV and its dE/dP is −208.1 meV per GPa.", "Its elastic constants didn't settle whether the structure is mechanically stable, and these results are for it with its symmetry kept."]}, "run_times": {"this_property": ["r²SCAN relaxation in a fixed cell, 9 runs (16 atoms, 160 k-points): from 13 s (4 steps) to 47 s (6 steps) on 16 vCPUs, summing to 4.7 min.", "r²SCAN single point with band energies, 3 runs (16 atoms, 36 k-points, bands at 52 k-points): 8 to 13 s each on 16 vCPUs (Intel Xeon), summing to 30 s.", "Together these used 83 vCPU-minutes."]}}